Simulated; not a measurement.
{"series": "H₂S splitting across the bonds of organosilicate glass (SiCOH) with one methyl group to each Si", "what_changes": "the bond", "about": "These values are gathered from the members' own records, and the series may have further members that aren't given here. A pair of members is compared in the methods that have both. The methods disagree on it if two put it in opposite orders, each by more than any stated margin, and it's otherwise too close to tell if one is within that margin. Signs are counted likewise. A percentage is null where the mean size is within the margin. Agreement between methods doesn't show that they're right.", "quantities": [{"quantity": "the lowest top over the free gas, in eV", "methods_and_checks": ["Plane-wave PAW DFT in VASP 6.6.1, at Γ, in periodic amorphous cells with no surface, which a learned potential quenched or annealed and DFT relaxed. The learned potential PET-MAD searched the bonds, and r²SCAN+rVV10 repeated a few. The other methods are single points at its structures. A molecule H–Y splits across a bond M–X, to give M–Y and X–H. It reacts, with no second one to help it, and energies have no zero-point term. A top is a path's highest saddle, and its barrier counts from the lowest minimum found before it, inside the film. A lowest value is among the few bonds that DFT repeated, and a typical one is a mean over about three near the potential's median. Energies over the free gas include the strain of making room in a cell of fixed volume, which a surface would spare, and which can outweigh the bonds' own energies in a dense film or for a large molecule. At a metal, Y usually ends among several cations, of which M is only one and needn't be the nearest, so a film's different bonds can give much the same products. In a silicate X may have no second Si, so that the reaction there cuts no bridge between two Si. These reactions missed our thin check against measurements: the lowest energies of reaction were about 1.1 eV (530%) too low, the measured ones lay between our lowest and typical ones, and one of three orders was wrong. In small molecules all four functionals put such tops about 0.2 eV (15%) under CCSD(T)'s, so their agreement doesn't bound the error. A typical value is also unsure by about 0.2 eV (11 to 27%), from the choice of bonds. In films with a metal, a harder search moved values by up to 0.4 eV (about half their size), and a large molecule's typical ones by far more."], "members": [{"member": "Si–CH₃", "r²SCAN+rVV10": 1.82, "r²SCAN": 2.12, "rev-vdW-DF2": 1.78, "PBE0-D3(BJ)": 1.86}, {"member": "Si–O", "r²SCAN+rVV10": 1.32, "r²SCAN": 1.6, "rev-vdW-DF2": 1.22, "PBE0-D3(BJ)": 1.27}], "agreement": {"margin": 0.1, "all methods": {"on_each_member's_sign": {"agree": 2, "disagree": 0}, "on_each_pair's_order": {"agree": 1, "disagree": 0}}, "r²SCAN against r²SCAN+rVV10": {"on_each_member's_sign": {"agree": 2, "disagree": 0}, "on_each_pair's_order": {"agree": 1, "disagree": 0}, "mean_difference": 0.29, "mean_absolute_difference_as_percent_of_the_mean_size": 18.5, "mean_absolute_difference_in_changes_between_members_as_percent_of_their_mean_size": 4.0}, "rev-vdW-DF2 against r²SCAN+rVV10": {"on_each_member's_sign": {"agree": 2, "disagree": 0}, "on_each_pair's_order": {"agree": 1, "disagree": 0}, "mean_difference": -0.07, "mean_absolute_difference_as_percent_of_the_mean_size": 4.5, "mean_absolute_difference_in_changes_between_members_as_percent_of_their_mean_size": 12.0}, "PBE0-D3(BJ) against r²SCAN+rVV10": {"on_each_member's_sign": {"agree": 2, "disagree": 0}, "on_each_pair's_order": {"agree": 1, "disagree": 0}, "mean_difference": -0.005, "mean_absolute_difference_as_percent_of_the_mean_size": 2.9, "mean_absolute_difference_in_changes_between_members_as_percent_of_their_mean_size": 18.0}}}, {"quantity": "the barrier at the bond with the lowest top, in eV", "methods_and_checks": ["Plane-wave PAW DFT in VASP 6.6.1, at Γ, in periodic amorphous cells with no surface, which a learned potential quenched or annealed and DFT relaxed. The learned potential PET-MAD searched the bonds, and r²SCAN+rVV10 repeated a few. The other methods are single points at its structures. A molecule H–Y splits across a bond M–X, to give M–Y and X–H. It reacts, with no second one to help it, and energies have no zero-point term. A top is a path's highest saddle, and its barrier counts from the lowest minimum found before it, inside the film. A lowest value is among the few bonds that DFT repeated, and a typical one is a mean over about three near the potential's median. Energies over the free gas include the strain of making room in a cell of fixed volume, which a surface would spare, and which can outweigh the bonds' own energies in a dense film or for a large molecule. At a metal, Y usually ends among several cations, of which M is only one and needn't be the nearest, so a film's different bonds can give much the same products. In a silicate X may have no second Si, so that the reaction there cuts no bridge between two Si. These reactions missed our thin check against measurements: the lowest energies of reaction were about 1.1 eV (530%) too low, the measured ones lay between our lowest and typical ones, and one of three orders was wrong. In small molecules all four functionals put such tops about 0.2 eV (15%) under CCSD(T)'s, so their agreement doesn't bound the error. A typical value is also unsure by about 0.2 eV (11 to 27%), from the choice of bonds. In films with a metal, a harder search moved values by up to 0.4 eV (about half their size), and a large molecule's typical ones by far more."], "members": [{"member": "Si–CH₃", "r²SCAN+rVV10": 2.18, "r²SCAN": 2.19, "rev-vdW-DF2": 2.12, "PBE0-D3(BJ)": 2.23}, {"member": "Si–O", "r²SCAN+rVV10": 1.75, "r²SCAN": 1.78, "rev-vdW-DF2": 1.66, "PBE0-D3(BJ)": 1.74}], "agreement": {"margin": 0.1, "all methods": {"on_each_member's_sign": {"agree": 2, "disagree": 0}, "on_each_pair's_order": {"agree": 1, "disagree": 0}}, "r²SCAN against r²SCAN+rVV10": {"on_each_member's_sign": {"agree": 2, "disagree": 0}, "on_each_pair's_order": {"agree": 1, "disagree": 0}, "mean_difference": 0.02, "mean_absolute_difference_as_percent_of_the_mean_size": 1.0, "mean_absolute_difference_in_changes_between_members_as_percent_of_their_mean_size": 4.7}, "rev-vdW-DF2 against r²SCAN+rVV10": {"on_each_member's_sign": {"agree": 2, "disagree": 0}, "on_each_pair's_order": {"agree": 1, "disagree": 0}, "mean_difference": -0.075, "mean_absolute_difference_as_percent_of_the_mean_size": 3.8, "mean_absolute_difference_in_changes_between_members_as_percent_of_their_mean_size": 7.0}, "PBE0-D3(BJ) against r²SCAN+rVV10": {"on_each_member's_sign": {"agree": 2, "disagree": 0}, "on_each_pair's_order": {"agree": 1, "disagree": 0}, "mean_difference": 0.02, "mean_absolute_difference_as_percent_of_the_mean_size": 1.5, "mean_absolute_difference_in_changes_between_members_as_percent_of_their_mean_size": 14.0}}}, {"quantity": "the lowest energy of reaction, in eV", "methods_and_checks": ["Plane-wave PAW DFT in VASP 6.6.1, at Γ, in periodic amorphous cells with no surface, which a learned potential quenched or annealed and DFT relaxed. The learned potential PET-MAD searched the bonds, and r²SCAN+rVV10 repeated a few. The other methods are single points at its structures. A molecule H–Y splits across a bond M–X, to give M–Y and X–H. It reacts, with no second one to help it, and energies have no zero-point term. A top is a path's highest saddle, and its barrier counts from the lowest minimum found before it, inside the film. A lowest value is among the few bonds that DFT repeated, and a typical one is a mean over about three near the potential's median. Energies over the free gas include the strain of making room in a cell of fixed volume, which a surface would spare, and which can outweigh the bonds' own energies in a dense film or for a large molecule. At a metal, Y usually ends among several cations, of which M is only one and needn't be the nearest, so a film's different bonds can give much the same products. In a silicate X may have no second Si, so that the reaction there cuts no bridge between two Si. These reactions missed our thin check against measurements: the lowest energies of reaction were about 1.1 eV (530%) too low, the measured ones lay between our lowest and typical ones, and one of three orders was wrong. In small molecules all four functionals put such tops about 0.2 eV (15%) under CCSD(T)'s, so their agreement doesn't bound the error. A typical value is also unsure by about 0.2 eV (11 to 27%), from the choice of bonds. In films with a metal, a harder search moved values by up to 0.4 eV (about half their size), and a large molecule's typical ones by far more."], "members": [{"member": "Si–CH₃", "r²SCAN+rVV10": -0.81, "r²SCAN": -0.77, "rev-vdW-DF2": -0.78, "PBE0-D3(BJ)": -0.8}, {"member": "Si–O", "r²SCAN+rVV10": 0.05, "r²SCAN": 0.3, "rev-vdW-DF2": 0.03, "PBE0-D3(BJ)": -0.02}], "agreement": {"margin": 0.1, "all methods": {"on_each_member's_sign": {"agree": 1, "disagree": 0, "too_close_to_tell": 1}, "on_each_pair's_order": {"agree": 1, "disagree": 0}}, "r²SCAN against r²SCAN+rVV10": {"on_each_member's_sign": {"agree": 1, "disagree": 0, "too_close_to_tell": 1}, "on_each_pair's_order": {"agree": 1, "disagree": 0}, "mean_difference": 0.145, "mean_absolute_difference_as_percent_of_the_mean_size": 33.7, "mean_absolute_difference_in_changes_between_members_as_percent_of_their_mean_size": 24.4}, "rev-vdW-DF2 against r²SCAN+rVV10": {"on_each_member's_sign": {"agree": 1, "disagree": 0, "too_close_to_tell": 1}, "on_each_pair's_order": {"agree": 1, "disagree": 0}, "mean_difference": 0.005, "mean_absolute_difference_as_percent_of_the_mean_size": 5.8, "mean_absolute_difference_in_changes_between_members_as_percent_of_their_mean_size": 5.8}, "PBE0-D3(BJ) against r²SCAN+rVV10": {"on_each_member's_sign": {"agree": 1, "disagree": 0, "too_close_to_tell": 1}, "on_each_pair's_order": {"agree": 1, "disagree": 0}, "mean_difference": -0.03, "mean_absolute_difference_as_percent_of_the_mean_size": 9.3, "mean_absolute_difference_in_changes_between_members_as_percent_of_their_mean_size": 9.3}}}, {"quantity": "a typical top over the free gas, in eV", "methods_and_checks": ["Plane-wave PAW DFT in VASP 6.6.1, at Γ, in periodic amorphous cells with no surface, which a learned potential quenched or annealed and DFT relaxed. The learned potential PET-MAD searched the bonds, and r²SCAN+rVV10 repeated a few. The other methods are single points at its structures. A molecule H–Y splits across a bond M–X, to give M–Y and X–H. It reacts, with no second one to help it, and energies have no zero-point term. A top is a path's highest saddle, and its barrier counts from the lowest minimum found before it, inside the film. A lowest value is among the few bonds that DFT repeated, and a typical one is a mean over about three near the potential's median. Energies over the free gas include the strain of making room in a cell of fixed volume, which a surface would spare, and which can outweigh the bonds' own energies in a dense film or for a large molecule. At a metal, Y usually ends among several cations, of which M is only one and needn't be the nearest, so a film's different bonds can give much the same products. In a silicate X may have no second Si, so that the reaction there cuts no bridge between two Si. These reactions missed our thin check against measurements: the lowest energies of reaction were about 1.1 eV (530%) too low, the measured ones lay between our lowest and typical ones, and one of three orders was wrong. In small molecules all four functionals put such tops about 0.2 eV (15%) under CCSD(T)'s, so their agreement doesn't bound the error. A typical value is also unsure by about 0.2 eV (11 to 27%), from the choice of bonds. In films with a metal, a harder search moved values by up to 0.4 eV (about half their size), and a large molecule's typical ones by far more."], "members": [{"member": "Si–CH₃", "note": "It's over 3 bonds.", "r²SCAN+rVV10": 2.3, "r²SCAN": 2.59, "rev-vdW-DF2": 2.31, "PBE0-D3(BJ)": 2.36}, {"member": "Si–O", "note": "It's over 3 bonds. A doubt at one of them: The path's stretches weren't all joined by saddles' own descents, so it may have a further hump.", "r²SCAN+rVV10": 1.73, "r²SCAN": 2.05, "rev-vdW-DF2": 1.69, "PBE0-D3(BJ)": 1.71}], "agreement": {"margin": 0.1, "all methods": {"on_each_member's_sign": {"agree": 2, "disagree": 0}, "on_each_pair's_order": {"agree": 1, "disagree": 0}}, "r²SCAN against r²SCAN+rVV10": {"on_each_member's_sign": {"agree": 2, "disagree": 0}, "on_each_pair's_order": {"agree": 1, "disagree": 0}, "mean_difference": 0.305, "mean_absolute_difference_as_percent_of_the_mean_size": 15.1, "mean_absolute_difference_in_changes_between_members_as_percent_of_their_mean_size": 5.3}, "rev-vdW-DF2 against r²SCAN+rVV10": {"on_each_member's_sign": {"agree": 2, "disagree": 0}, "on_each_pair's_order": {"agree": 1, "disagree": 0}, "mean_difference": -0.015, "mean_absolute_difference_as_percent_of_the_mean_size": 1.2, "mean_absolute_difference_in_changes_between_members_as_percent_of_their_mean_size": 8.8}, "PBE0-D3(BJ) against r²SCAN+rVV10": {"on_each_member's_sign": {"agree": 2, "disagree": 0}, "on_each_pair's_order": {"agree": 1, "disagree": 0}, "mean_difference": 0.02, "mean_absolute_difference_as_percent_of_the_mean_size": 2.0, "mean_absolute_difference_in_changes_between_members_as_percent_of_their_mean_size": 14.0}}}, {"quantity": "a typical barrier, in eV", "methods_and_checks": ["Plane-wave PAW DFT in VASP 6.6.1, at Γ, in periodic amorphous cells with no surface, which a learned potential quenched or annealed and DFT relaxed. The learned potential PET-MAD searched the bonds, and r²SCAN+rVV10 repeated a few. The other methods are single points at its structures. A molecule H–Y splits across a bond M–X, to give M–Y and X–H. It reacts, with no second one to help it, and energies have no zero-point term. A top is a path's highest saddle, and its barrier counts from the lowest minimum found before it, inside the film. A lowest value is among the few bonds that DFT repeated, and a typical one is a mean over about three near the potential's median. Energies over the free gas include the strain of making room in a cell of fixed volume, which a surface would spare, and which can outweigh the bonds' own energies in a dense film or for a large molecule. At a metal, Y usually ends among several cations, of which M is only one and needn't be the nearest, so a film's different bonds can give much the same products. In a silicate X may have no second Si, so that the reaction there cuts no bridge between two Si. These reactions missed our thin check against measurements: the lowest energies of reaction were about 1.1 eV (530%) too low, the measured ones lay between our lowest and typical ones, and one of three orders was wrong. In small molecules all four functionals put such tops about 0.2 eV (15%) under CCSD(T)'s, so their agreement doesn't bound the error. A typical value is also unsure by about 0.2 eV (11 to 27%), from the choice of bonds. In films with a metal, a harder search moved values by up to 0.4 eV (about half their size), and a large molecule's typical ones by far more."], "members": [{"member": "Si–CH₃", "note": "It's over 3 bonds.", "r²SCAN+rVV10": 2.55, "r²SCAN": 2.56, "rev-vdW-DF2": 2.51, "PBE0-D3(BJ)": 2.62}, {"member": "Si–O", "note": "It's over 3 bonds. A doubt at one of them: The path's stretches weren't all joined by saddles' own descents, so it may have a further hump.", "r²SCAN+rVV10": 2.02, "r²SCAN": 2.06, "rev-vdW-DF2": 1.96, "PBE0-D3(BJ)": 2.01}], "agreement": {"margin": 0.1, "all methods": {"on_each_member's_sign": {"agree": 2, "disagree": 0}, "on_each_pair's_order": {"agree": 1, "disagree": 0}}, "r²SCAN against r²SCAN+rVV10": {"on_each_member's_sign": {"agree": 2, "disagree": 0}, "on_each_pair's_order": {"agree": 1, "disagree": 0}, "mean_difference": 0.025, "mean_absolute_difference_as_percent_of_the_mean_size": 1.1, "mean_absolute_difference_in_changes_between_members_as_percent_of_their_mean_size": 5.7}, "rev-vdW-DF2 against r²SCAN+rVV10": {"on_each_member's_sign": {"agree": 2, "disagree": 0}, "on_each_pair's_order": {"agree": 1, "disagree": 0}, "mean_difference": -0.05, "mean_absolute_difference_as_percent_of_the_mean_size": 2.2, "mean_absolute_difference_in_changes_between_members_as_percent_of_their_mean_size": 3.8}, "PBE0-D3(BJ) against r²SCAN+rVV10": {"on_each_member's_sign": {"agree": 2, "disagree": 0}, "on_each_pair's_order": {"agree": 1, "disagree": 0}, "mean_difference": 0.03, "mean_absolute_difference_as_percent_of_the_mean_size": 1.8, "mean_absolute_difference_in_changes_between_members_as_percent_of_their_mean_size": 15.1}}}, {"quantity": "a typical energy of reaction, in eV", "methods_and_checks": ["Plane-wave PAW DFT in VASP 6.6.1, at Γ, in periodic amorphous cells with no surface, which a learned potential quenched or annealed and DFT relaxed. The learned potential PET-MAD searched the bonds, and r²SCAN+rVV10 repeated a few. The other methods are single points at its structures. A molecule H–Y splits across a bond M–X, to give M–Y and X–H. It reacts, with no second one to help it, and energies have no zero-point term. A top is a path's highest saddle, and its barrier counts from the lowest minimum found before it, inside the film. A lowest value is among the few bonds that DFT repeated, and a typical one is a mean over about three near the potential's median. Energies over the free gas include the strain of making room in a cell of fixed volume, which a surface would spare, and which can outweigh the bonds' own energies in a dense film or for a large molecule. At a metal, Y usually ends among several cations, of which M is only one and needn't be the nearest, so a film's different bonds can give much the same products. In a silicate X may have no second Si, so that the reaction there cuts no bridge between two Si. These reactions missed our thin check against measurements: the lowest energies of reaction were about 1.1 eV (530%) too low, the measured ones lay between our lowest and typical ones, and one of three orders was wrong. In small molecules all four functionals put such tops about 0.2 eV (15%) under CCSD(T)'s, so their agreement doesn't bound the error. A typical value is also unsure by about 0.2 eV (11 to 27%), from the choice of bonds. In films with a metal, a harder search moved values by up to 0.4 eV (about half their size), and a large molecule's typical ones by far more."], "members": [{"member": "Si–CH₃", "note": "It's over 3 bonds.", "r²SCAN+rVV10": -0.68, "r²SCAN": -0.65, "rev-vdW-DF2": -0.65, "PBE0-D3(BJ)": -0.69}, {"member": "Si–O", "note": "It's over 3 bonds.", "r²SCAN+rVV10": 0.85, "r²SCAN": 1.17, "rev-vdW-DF2": 0.85, "PBE0-D3(BJ)": 0.81}], "agreement": {"margin": 0.1, "all methods": {"on_each_member's_sign": {"agree": 2, "disagree": 0}, "on_each_pair's_order": {"agree": 1, "disagree": 0}}, "r²SCAN against r²SCAN+rVV10": {"on_each_member's_sign": {"agree": 2, "disagree": 0}, "on_each_pair's_order": {"agree": 1, "disagree": 0}, "mean_difference": 0.175, "mean_absolute_difference_as_percent_of_the_mean_size": 22.9, "mean_absolute_difference_in_changes_between_members_as_percent_of_their_mean_size": 19.0}, "rev-vdW-DF2 against r²SCAN+rVV10": {"on_each_member's_sign": {"agree": 2, "disagree": 0}, "on_each_pair's_order": {"agree": 1, "disagree": 0}, "mean_difference": 0.015, "mean_absolute_difference_as_percent_of_the_mean_size": 2.0, "mean_absolute_difference_in_changes_between_members_as_percent_of_their_mean_size": 2.0}, "PBE0-D3(BJ) against r²SCAN+rVV10": {"on_each_member's_sign": {"agree": 2, "disagree": 0}, "on_each_pair's_order": {"agree": 1, "disagree": 0}, "mean_difference": -0.025, "mean_absolute_difference_as_percent_of_the_mean_size": 3.3, "mean_absolute_difference_in_changes_between_members_as_percent_of_their_mean_size": 2.0}}}]}